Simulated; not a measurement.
{"formula": "Mg3BiN", "space_group": "Pm-3m", "property": "point defect", "of": {"defect": "O on N's site"}, "method": {"name": "HSE06 supercell at one k-point, with the atoms held where r²SCAN left them after a search in PBEsol, and corrected for its size", "program": "VASP 6.6.1, with our DFT code for the band gap and the permittivities, and pydefect 0.10.1 for the correction"}, "notes": ["Charges from +1 to −1 were calculated, in a supercell of 50 atoms whose images lie 9.8 Å apart. There, at one mean-value k-point, away from Γ, VASP relaxed nine defect structures with PBEsol, and then, with r²SCAN, the best at each charge that the defect held. A relaxation stops, often at its first step in the second functional, once it is predicted to gain under 4 meV more in the first or 8 meV in the second, and that gain is counted. One that runs out of steps may have up to 50 meV left. The size correction (after Kumagai and Oba) uses a static permittivity of 27.", "Only the nearest neighbours are listed, so longer bonds may be left out.", "A shallow level's depth isn't the hybrid's own, since the model takes its mass and permittivity from the study in r²SCAN.", "The remaining notes are on the crystal's structure and ground state.", "Without spin–orbit coupling, the gap in r²SCAN of a compound of Pb, Bi or Po can be far wider than the real one, as it is in PbTe and Bi₂Te₃.", "With spin–orbit coupling a gap in r²SCAN is usually too narrow, so it needn't be nearer the real one than the gap without."], "caution": "Some of these results are doubtful; see the notes after them.", "structure": {"cell": {"a": 4.396}, "sites": [["Mg", "3c", 0, 0.5, 0.5], ["Bi", "1a", 0, 0, 0], ["N", "1b", 0.5, 0.5, 0.5]], "relaxed_in": "r²SCAN", "starting_structure": "a calculated one from the Open Quantum Materials Database"}, "values": {"host_band_gap_eV": 1.26, "stable_charges": [1, 0], "transition_levels": [{"charges": "+1/0", "above_valence_band_eV": 1.26, "below_conduction_band_eV": 0.0, "kind": "shallow donor"}]}, "ground_state": {"method": "r²SCAN", "program": "our DFT code", "energy_above_hull_meV_per_atom": 0, "magnetic_order": "none"}, "notes_on_the_results": {"notes": ["VASP then ran HSE06 on two of the defect's structures and on the perfect cell, with the atoms held. Those are the states that were stable in r²SCAN or might become so, and the hybrid hasn't tested any other charge. The valence-band top is the perfect cell's highest level, moved by r²SCAN's step from its k-point to the true top, and the gap of 1.3 eV is HSE06's by our DFT code. These values leave out spin–orbit coupling, which narrows the ground state's gap by 0.41 eV.", "As the Fermi level rises through the gap, the defect's charge goes from +1 to 0. (+1/0) is shallow: no deeper state of its electron was found, and a hydrogen-like model with a calculated band mass of 0.23 free-electron masses binds it by under 0.01 eV. No negative state was found to be stable in the gap.", "Counting from the valence-band top, the study from r²SCAN's energies, in the same gap, has (+1/0) shallow, under 0.01 eV from the conduction-band bottom by a hydrogen-like model.", "At a charge of +1, it has 6 Mg at 2.22 to 2.28 Å, where N had 6 Mg at 2.20 Å.", "In HSE06 some of the charge is in a band at a charge of 0, so that state is left out.", "At a charge of −1 the extra electrons spread widely from each of the search's usual starting structures that settled in PBEsol, whose conduction band lies too low. So three distorted starting structures were relaxed again at a k-point where that band lies 0.35 eV higher. None gave a settled structure with those electrons localised in the gap. A DX centre isn't ruled out.", "These further numbers aren't settled. A state at a charge of 0 isn't counted, since some of the charge is in a band. If it is counted, then by HSE06's own states, at +1 and 0, (+1/0) lies 0.52 eV inside the conduction band. The energy of so spread an electron depends on the cell. At its one k-point, the perfect crystal's lowest empty level lies 0.93 eV above the conduction-band bottom, and the electron gains up to 0.15 eV by exchange with itself."], "on_the_method": {"known_error": "Twenty donors' levels were 0.13 eV from measured ones on average, but the eight deeper than 0.1 eV were 0.3 off and the worst 1.2."}}, "run_times": {"this_property": ["Our DFT code, r²SCAN single point (5 atoms, 108 k-points): 5 s on 4 vCPUs (AMD EPYC).", "Our DFT code, HSE06 single point with band energies (5 atoms, 256 k-points, bands at 3 k-points): 24 s on 16 vCPUs (Intel Xeon).", "Our DFT code, r²SCAN single point with band energies (5 atoms, 256 k-points, bands at 4 k-points): 8 s on 4 vCPUs (Intel Xeon).", "Our DFT code, r²SCAN DFPT Γ-point phonons, permittivity and Born charges with their ground state (5 atoms, 256 k-points, 2,048-point k-mesh for the density and further k-points of its own for the field's response): 2.0 min on 4 vCPUs (Intel Xeon).", "pydefect, finite-size charge corrections, 9 runs: 1 to 2 s each on 4 vCPUs, summing to 17 s.", "Its runs, timed or not, include those on the perfect crystal, and the semilocal search for the defect's structures."]}}